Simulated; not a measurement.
{"formula": "Ag5(AsO4)F2", "space_group": "Amm2", "property": "Seebeck coefficient against doping and temperature", "of": {"carriers": "electrons"}, "method": {"name": "Boltzmann equation at a constant relaxation time, on HSE06's bands with spin–orbit coupling, as our own script fitted them to its levels and r²SCAN's", "program": "The DFT code and BoltzTraP2 26.3.1", "known_error": "In our tests on five undoped semimetals at 300 K, it had the wrong sign in two, and missed the measured coefficients by 8 to 79 μV/K, while it gave another, Fe₂VAl, a false gap of about 1 eV. In later tests with the DFT code on ScAs and WSi₂, whose bands overlap by over 1 eV, it had the right signs, and missed their small coefficients by up to 7 μV/K. In our tests on 16 doped crystals with gaps under 1 eV in r²SCAN, it missed 66 measured coefficients by 20 μV/K in the median, and nine in ten by under 70."}, "notes": ["BoltzTraP2 interpolated the bands from 192 k-points that symmetry leaves distinct, and misses further points near the edges by about 1 meV.", "Each mass is that of one parabolic band with as many electrons and the same conductivity or Seebeck coefficient. Those are of the electrons alone, and count the undoped crystal's own among them.", "The values without an axis are for grains of all orientations side by side.", "While one sign of carrier conducts, the coefficient depends on how the relaxation time changes with energy, and not on its length. The second set of values has scattering in proportion to the density of states, which in doped crystals missed measurements by more, nearly always falling short, and sometimes had the wrong sign.", "The highest power factor is sought among the dopings of 10¹⁷ to 10²¹ per cm³ that give the coefficient the carriers' own sign, and leave the Fermi level within 0.5 eV of the gap.", "Doping only moves the Fermi level in the static crystal's bands, which is crude at 10²¹ per cm³. Phonon drag and polarons are left out, and whether the crystal can be so doped or so heated isn't calculated.", "The remaining notes are on the crystal's structure and ground state.", "r²SCAN puts Cu's and Ag's filled d levels too high, so such a compound's gap is typically 0.8 to 1.5 eV too narrow, and can close."], "caution": "Some of these results are doubtful; see the notes after them.", "structure": {"cell": {"a": 6.999, "b": 8.876, "c": 5.589}, "sites": [["Ag", "2a", 0, 0, 0], ["Ag", "8f", 0.2524, 0.1676, 0.3994], ["As", "2b", 0.5, 0, 0.8868], ["O", "4c", 0.3073, 0, 0.0715], ["O", "4e", 0.5, 0.1576, 0.7152], ["F", "4d", 0, 0.1876, 0.6691]], "relaxed_in": "r²SCAN", "starting_structure": "a calculated one from the Alexandria database"}, "values": {"net_doping_per_cm3": [1e+18, 1e+19, 1e+20, 1e+21], "seebeck_coefficient_microvolt_per_K": {"300 K": [-363, -177, -52, null], "600 K": [-454, -260, -98, null], "900 K": [-504, -312, -136, null]}, "seebeck_coefficient_with_scattering_by_density_of_states_microvolt_per_K": {"300 K": [-314, -136, -32, null], "600 K": [-404, -214, -65, null], "900 K": [-456, -263, -95, null]}, "seebeck_coefficient_by_axis_microvolt_per_K": {"a": {"300 K": [-364, -177, -52, null], "600 K": [-454, -261, -98, null], "900 K": [-501, -312, -136, null]}, "b": {"300 K": [-363, -177, -52, null], "600 K": [-454, -260, -98, null], "900 K": [-506, -312, -136, null]}, "c": {"300 K": [-363, -177, -52, null], "600 K": [-454, -260, -98, null], "900 K": [-505, -313, -136, null]}}, "conductivity_over_relaxation_time_1e18_per_ohm_m_s": {"300 K": [0.077, 0.76, 7.1, null], "600 K": [0.074, 0.74, 7.0, null], "900 K": [0.073, 0.72, 6.9, null]}, "conductivity_over_relaxation_time_by_axis_1e18_per_ohm_m_s": {"a": {"300 K": [0.093, 0.92, 8.7, null], "600 K": [0.09, 0.9, 8.6, null], "900 K": [0.089, 0.87, 8.4, null]}, "b": {"300 K": [0.064, 0.63, 5.9, null], "600 K": [0.062, 0.62, 5.9, null], "900 K": [0.061, 0.6, 5.7, null]}, "c": {"300 K": [0.073, 0.72, 6.8, null], "600 K": [0.071, 0.7, 6.7, null], "900 K": [0.07, 0.69, 6.6, null]}}, "undoped_seebeck_coefficient_microvolt_per_K": {"600 K": -637, "900 K": -432}, "undoped_seebeck_coefficient_with_scattering_by_density_of_states_microvolt_per_K": {"600 K": -947, "900 K": -636}, "undoped_seebeck_coefficient_by_axis_microvolt_per_K": {"a": {"600 K": -437, "900 K": -294}, "b": {"600 K": -921, "900 K": -620}, "c": {"600 K": -706, "900 K": -485}}, "undoped_conductivity_over_relaxation_time_1e18_per_ohm_m_s": {"600 K": 0.00014, "900 K": 0.0094}, "undoped_conductivity_over_relaxation_time_by_axis_1e18_per_ohm_m_s": {"a": {"600 K": 0.00019, "900 K": 0.013}, "b": {"600 K": 9.9e-05, "900 K": 0.0068}, "c": {"600 K": 0.00013, "900 K": 0.0086}}, "undoped_carriers_of_each_sign_per_cm3": {"600 K": 1500000000000000.0, "900 K": 1.1e+17}, "fermi_level_above_the_conduction_band_bottom_eV": {"300 K": [-0.04, 0.03, 0.2, null], "600 K": [-0.14, -0.01, 0.19, null], "900 K": [-0.26, -0.08, 0.17, null]}, "conductivity_mass_in_electron_masses": {"300 K": [0.37, 0.37, 0.39, null], "600 K": [0.38, 0.38, 0.4, null], "900 K": [0.39, 0.39, 0.41, null]}, "seebeck_mass_in_electron_masses": {"300 K": [0.36, 0.36, 0.38, null], "600 K": [0.37, 0.37, 0.38, null], "900 K": [0.37, 0.37, 0.38, null]}, "highest_power_factor_over_relaxation_time_1e10_W_per_m_K2_s": {"300 K": 2.5, "600 K": 7.1, "900 K": 13}, "doping_at_that_power_factor_per_cm3": {"300 K": 2e+19, "600 K": 6e+19, "900 K": 1e+20}, "seebeck_coefficient_at_that_power_factor_microvolt_per_K": {"300 K": -127, "600 K": -130, "900 K": -133}, "gap_of_these_bands_eV": 1.15}, "ground_state": {"method": "r²SCAN", "program": "dft", "energy_above_hull_meV_per_atom": 24, "magnetic_order": "none"}, "notes_on_the_results": {"notes": ["The bands are r²SCAN's, corrected by a fit to HSE06's own levels at 40 k-points. Near the edges the fit misses a point that is left out of it by about 5 meV, on average.", "The bands have a gap of 1.15 eV, against a gap of 0.07 eV in r²SCAN with spin–orbit coupling.", "Within 0.3 eV of their bottom, the conduction bands have minima at Γ (one valley).", "The undoped values hang on the gap, and the coefficient above all on the assumption that electrons and holes have the same relaxation time. At 600 K they hold only for a perfect crystal, since a real one's defects can outnumber so few carriers. At 600 K the coefficient can be tens of μV/K off, since the sums count no state over 18 kT from the Fermi level. At 300 K the gap is too wide for the sums to give them.", "A null Seebeck coefficient at one doping is where the Fermi level would lie over 0.5 eV beyond the gap, which wasn't calculated."]}, "run_times": {"this_property": ["r²SCAN+SOC single point with band energies, 6 runs (12 atoms, 320 k-points): from 22 s (bands at 10 k-points) to 64 s (bands at 69 k-points) on 16 vCPUs, summing to 4.2 min.", "Gaussian-process model of a hybrid's correction to the bands, 3 runs: 2 s each on 4 vCPUs (Intel Xeon), summing to 6 s.", "HSE06+SOC single point with band energies, 2 runs (12 atoms, 24 k-points, light settings): 96 s (bands at 12 k-points) and 3.0 min (bands at 18 k-points) on 16 vCPUs.", "BoltzTraP2, band interpolation and Boltzmann transport (12 atoms, 14 bands, 192 irreducible k-points): 8 s on 4 vCPUs (AMD EPYC).", "BoltzTraP2, band interpolation and search for valleys (12 atoms, 14 bands, 192 irreducible k-points): 4 s on 4 vCPUs (AMD EPYC).", "Together these used 2.4 vCPU-hours."]}}